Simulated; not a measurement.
{"formula": "BaY2Si2S8", "space_group": "Cc", "property": "relaxed structure and formation energy", "method": {"name": "r²SCAN", "program": "dft", "known_error": "On compounds other than oxides and halides in our tests, it missed measured formation enthalpies by 0.06 eV per atom and volumes by 1.6% on average. Its competing phases and elements may have used any of our builds. Put on one zero, their energies agreed within 0.13 meV per atom in nine of ten, but about one magnetic run in fifty ended in another state."}, "notes": ["A learned potential took the relaxation's first steps, and DFT finished it. No distortion of lower symmetry was looked for, except any that an order of spins or orbitals brings, so the crystal may be unstable against one.", "The hull is built from a list of measured and predicted phases of these elements, in the same method. Most of those were relaxed by a learned potential and then loosely by DFT, which in a few left the potential's cell as it was.", "In our tests the cohesive energies of 22 transition metals missed by 0.4 eV per atom on average, and a compound carries its elements' errors in proportion.", "A label such as Y1 counts that element's sites, in the structure's order.", "Our list of phases has no other structure of this formula, so none was compared.", "The gap in r²SCAN is typically 20 to 30% too narrow, by our tests."], "values": {"formation_energy_eV_per_atom": -1.706, "energy_above_hull_meV_per_atom": 10, "cohesive_energy_eV_per_atom": 5.03, "band_gap_eV": 3.2, "gap_is_direct": true, "least_direct_gap_eV": 3.2, "density_g_per_cm3": 3.36, "volume_Å3_per_atom": 23.87, "magnetic_order": "none", "dimensions_of_bonding": 3, "is_polar": true, "nearest_neighbours_Å": {"Si–S": 2.1, "Y–S": 2.72, "Ba–S": 3.06}, "neighbours": {"Ba": "9 S at 3.06 to 3.84 Å and 3 Si (1 at 3.72, 1 at 3.77 and 1 at 3.82 Å) [1 more S at 4.28 Å]", "Y1": "8 S at 2.82 to 3.07 Å", "Y2": "8 S (6 at 2.72 to 2.89 and 2 at 3.39 to 3.68 Å) and 3 Si (1 at 3.54 and 2 at 3.56 Å)", "Si1 and Si2": "4 S at 2.10 to 2.16 Å [SiS₄ tetrahedron, angles 102 to 121°]", "S1, S2 and S8": "1 Si at 2.14 to 2.16 Å, 2 Y at 2.83 to 3.07 Å and 1 Ba at 3.19 to 3.24 Å", "S3 and S7": "1 Si at 2.11 to 2.12 Å, 2 Y at 2.72 to 2.90 Å and 1 Ba at 3.62 to 3.84 Å", "S4": "1 Si at 2.13 Å, 3 Y (1 at 2.84, 1 at 2.97 and 1 at 3.39 Å) and 1 Ba at 3.81 Å", "S5": "1 Si at 2.11 Å, 1 Y at 2.84 Å and 2 Ba at 3.06 and 3.18 Å", "S6": "1 Si at 2.10 Å, 2 Y at 2.76 and 3.68 Å and 1 Ba at 3.06 Å"}, "lowest_mixture_of_other_formulas": [{"formula": "BaSi2S5", "space_group": "Fd-3m", "share_of_atoms": 0.615, "formation_energy_eV_per_atom": -1.283, "structure_is_by_analogy": true}, {"formula": "Y2S3", "space_group": "Ia-3", "share_of_atoms": 0.385, "formation_energy_eV_per_atom": -2.408, "structure_is_by_analogy": true}], "energy_above_that_mixture_meV_per_atom": 10}, "structure": {"cell": {"a": 15.28, "b": 9.248, "c": 10.236, "beta": 120.89}, "sites": [["Ba", "4a", 0, 0.0611, 0], ["Y", "4a", 0.1656, 0.4027, 0.4944], ["Y", "4a", 0.321, 0.0757, 0.0079], ["Si", "4a", 0.24, 0.2702, 0.2274], ["Si", "4a", 0.4, 0.2215, 0.7646], ["S", "4a", 0.1629, 0.2649, 0.9842], ["S", "4a", 0.1791, 0.1464, 0.342], ["S", "4a", 0.2259, 0.4844, 0.2871], ["S", "4a", 0.2505, 0.1486, 0.6996], ["S", "4a", 0.3812, 0.4279, 0.6666], ["S", "4a", 0.3836, 0.1833, 0.2945], ["S", "4a", 0.483, 0.0939, 0.6949], ["S", "4a", 0.4879, 0.2147, 0.0075]], "relaxed_in": "r²SCAN", "before_relaxation": {"source": "a guess, made by putting other elements into another crystal's structure, and relaxing or resizing it with learned potentials", "space_group": "Cc", "cell": {"a": 15.321, "b": 9.267, "c": 10.181, "beta": 120.4}, "sites": [["Ba", "4a", 0, 0.0633, 0], ["Y", "4a", 0.1675, 0.4013, 0.4982], ["Y", "4a", 0.3228, 0.0681, 0.0115], ["Si", "4a", 0.2406, 0.267, 0.23], ["Si", "4a", 0.4026, 0.2254, 0.7695], ["S", "4a", 0.1658, 0.2625, 0.9867], ["S", "4a", 0.1769, 0.1439, 0.3421], ["S", "4a", 0.2288, 0.482, 0.2916], ["S", "4a", 0.2538, 0.1496, 0.7029], ["S", "4a", 0.3817, 0.4308, 0.6683], ["S", "4a", 0.3835, 0.1767, 0.2998], ["S", "4a", 0.4859, 0.0976, 0.6991], ["S", "4a", 0.4885, 0.2167, 0.0126]]}}, "notes_on_the_results": {"notes": ["Through its 9 S, Ba shares edges with 7 Y and 4 Si, and corners with 2 Ba, 3 Y and 1 Si. Through its 8 S, Y1 shares edges with 4 Ba, 1 Y and 4 Si, and corners with 1 Ba and 6 Y. Through its 8 S, Y2 shares edges with 3 Ba, 3 Y and 4 Si, and corners with 2 Ba and 4 Y. Through its 4 S, Si1 shares edges with 2 Ba and 4 Y. Through its 4 S, Si2 shares edges with 2 Ba and 4 Y, and a corner with 1 Ba.", "The formation energy is relative to bcc Ba, hcp Y (ferromagnetic in r²SCAN, unlike the real metal; the moments lower that metal by about 40 meV per Y atom), diamond Si and orthorhombic S₈.", "The Y₂S₃ in the mixture lies 9 meV per atom below a measured form, which is in space group P2_1/m (COD 4030479).", "The relaxed crystal is itself among the listed phases, one built by analogy with a form of BaLa₂Si₂S₈.", "No moments survive from a start with parallel spins.", "The band gap is direct, at the zone-boundary point k = (0.5, 0.5, 0). The conduction bands are as low at a point near k = (0.22, 0.33, −0.33), to within 0.01 eV. Here k is in the reciprocal axes of the conventional cell."]}, "run_times": {"relaxation_and_ground_state": ["The learned potential PET-MAD, first guess at the structure, which DFT may not use (26 atoms): 16 s on 4 vCPUs (Intel Xeon).", "r²SCAN single point, 2 runs (26 atoms): 13 s (16 k-points, spin-polarised) and 19 s (64 k-points) on 16 vCPUs (AMD EPYC).", "r²SCAN relaxation (26 atoms, 16 k-points, 7 steps): 25 s on 16 vCPUs (AMD EPYC).", "r²SCAN single point with band energies, 3 runs (26 atoms, 16 k-points): from 27 s (bands at 34 k-points) to 33 s (bands at 53 k-points) on 16 vCPUs (AMD EPYC), summing to 88 s.", "Together these used 40 vCPU-minutes."]}}